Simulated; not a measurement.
{"subject": "Segregation of Mn in place of Al to the coincidence interface of NiAl(110) with two sheets of graphene", "series": ["Guests in place of Al at the coincidence interface of NiAl(110) with two sheets of graphene, in which the guest changes", "Mn in place of Al at the interfaces of NiAl (CsCl type), in which the other material or the faces that meet changes"], "method": "Plane-wave PAW r²SCAN+rVV10, at a cutoff of 480 eV, with no spin–orbit coupling, zero-point energy or entropy. The periodic cell has 188 sites and one guest for every 1.04 nm² of the interface, 8.6 Å from its images. Its size is fixed, and its second interface, whose atoms are held, is 13.7 Å away across the NiAl. The learned potential PET-OMAT proposed forms at the interface from 73 starts. r²SCAN+rVV10 relaxed 13 of those forms, mostly the likeliest to be lowest. The perfect crystal, in a cell of 128 sites, was searched likewise. Throughout, the perfect crystal included, the guest replaces one Al atom. It may prefer another sort of site, which isn't compared here. A guest beside a vacancy wasn't tried, and a large one may lie lower there. Nor was it tried on the sites of the C or inside that, where it may lie lower. Relaxations ran to 0.015 eV/Å, looser than the program's default, on 5 k-points with a Gaussian smearing of 0.25 eV. Each energy is a single point on 29 k-points, at a smearing of 0.15 eV, with a search for lower electronic states, extrapolated to no smearing. In those the program solves a few k-points and interpolates to the rest, which isn't its default, and the search's trials take a coarser mesh. The other cells' meshes are about as dense. The other methods are such single points on r²SCAN+rVV10's lowest structures, scaled to their own volume of NiAl: rev-vdW-DF2 (390 eV, lengths × 1.0083) and RPBE+D4 (390 eV, lengths × 0.9979). Neighbours are an element's atoms up to 1.25 times as far as its nearest. A segregation energy is a form's energy less that of the guest's lowest form in the perfect crystal, so a negative one means that the interface binds it. Whether the guest would dissolve or precipitate isn't tested.", "known_errors": "In our tests on 6 cases at interfaces, twice the area moved the lowest segregation energy by 0.04 eV on average (8% of the mean size, and at most 0.11 eV), and the change in the work of separation by 0.07 eV on average (8% of the mean size, and at most 0.18 eV). Harder searches on other potentials found a form over 0.05 eV lower, in the bulk or at the interface, in none of 20 random cases, and on the faces in 4 of 20. None of those tests had a compound wire or SiO2. ", "lab_check": "Too few measurements could be compared to pass or fail our segregation energies at interfaces. Against the only one, a loosely measured enthalpy at Al's interface with Al₂O₃, r²SCAN bound the guest too weakly, by 57% of the measured size.", "clean_interface": {"method": "r²SCAN+rVV10", "surface_cells_of_wire_and_partner": [9, 20], "angle_between_their_shortest_lattice_vectors_deg": 30.0, "wire_strain_percent": 0, "partner_principal_strains_percent": [0.8, -1.2], "wire_thickness_A": 13.7, "partner_thickness_A": 7.0, "wire_atoms_in_a_full_layer": 18, "wire_atoms_added_at_the_interface": 0, "wires_outer_layers": [{"atoms": 18, "spacing_from_the_partners_first_layer_A": 3.64}], "pairs_across_the_interface": {"Al-C": {"shortest_A": 3.58}, "Ni-C": {"shortest_A": 3.73}}, "work_of_separation_J_m2": 0.39, "work_of_parting_one_layer_within_the_wire_J_m2": 4.08, "found_by": "learned potentials' searches over translations and the number of the wire's formula units, with the lowest forms relaxed in r²SCAN+rVV10. The orientation and termination were chosen, and the interface was kept sharp."}, "in_the_perfect_crystal": [{"form": "in place of Al", "r²SCAN+rVV10": {"site_without_the_guest": {"neighbours": "8 Ni at a mean 2.47 Å and 6 Al at a mean 2.86 Å", "Voronoi_volume_A3": 11.7}, "guest_to_neighbours_A": {"Ni": [2.5, 2.5, 2.5, 2.5, 2.51, 2.51, 2.51, 2.51], "Al": [2.84, 2.84, 2.84, 2.84, 2.84, 2.84]}, "guest_Voronoi_volume_A3": 11.9, "largest_move_of_the_host_A": 0.03, "guest_Bader_charge_e": 0.59, "guest_Hirshfeld_moment_muB": 3.63}, "rev-vdW-DF2": {"guest_Hirshfeld_moment_muB": 3.29}, "RPBE+D4": {"guest_Hirshfeld_moment_muB": 3.27}}], "at_the_interface": [{"form": "in place of Al, 3.8 Å from the plane", "such_places_per_nm2": 1.92, "r²SCAN+rVV10": {"site_without_the_guest": {"neighbours": "8 Ni at a mean 2.45 Å and 6 Al at a mean 2.88 Å", "Voronoi_volume_A3": 11.5}, "guest_to_neighbours_A": {"Ni": [2.42, 2.42, 2.5, 2.5, 2.5, 2.5, 2.51, 2.51], "Al": [2.85, 2.85, 2.85, 2.85, 2.87, 2.88]}, "guest_Voronoi_volume_A3": 11.7, "largest_move_of_the_host_A": 0.06, "guest_Bader_charge_e": 0.6, "guest_Hirshfeld_moment_muB": 3.54, "segregation_energy_eV": 0.04}, "rev-vdW-DF2": {"guest_Hirshfeld_moment_muB": 3.17}, "RPBE+D4": {"guest_Hirshfeld_moment_muB": 3.14}}, {"form": "in place of Al, 3.8 Å from the plane", "such_places_per_nm2": 1.92, "r²SCAN+rVV10": {"site_without_the_guest": {"neighbours": "8 Ni at a mean 2.45 Å and 6 Al at a mean 2.88 Å", "Voronoi_volume_A3": 11.5}, "guest_to_neighbours_A": {"Ni": [2.42, 2.42, 2.5, 2.5, 2.5, 2.5, 2.51, 2.51], "Al": [2.85, 2.85, 2.85, 2.85, 2.87, 2.88]}, "guest_Voronoi_volume_A3": 11.7, "largest_move_of_the_host_A": 0.06, "guest_Bader_charge_e": 0.6, "guest_Hirshfeld_moment_muB": 3.54, "segregation_energy_eV": 0.04}}, {"form": "in place of Al, 3.8 Å from the plane", "such_places_per_nm2": 0.96, "r²SCAN+rVV10": {"site_without_the_guest": {"neighbours": "8 Ni at a mean 2.45 Å and 6 Al at a mean 2.88 Å", "Voronoi_volume_A3": 11.5}, "guest_to_neighbours_A": {"Ni": [2.42, 2.42, 2.5, 2.5, 2.5, 2.5, 2.51, 2.51], "Al": [2.85, 2.85, 2.85, 2.85, 2.88, 2.88]}, "guest_Voronoi_volume_A3": 11.7, "largest_move_of_the_host_A": 0.07, "guest_Bader_charge_e": 0.6, "guest_Hirshfeld_moment_muB": 3.54, "segregation_energy_eV": 0.04}}, {"form": "in place of Al, 3.8 Å from the plane (the tightest site)", "such_places_per_nm2": 1.92, "r²SCAN+rVV10": {"site_without_the_guest": {"neighbours": "8 Ni at a mean 2.45 Å and 6 Al at a mean 2.88 Å", "Voronoi_volume_A3": 11.5}, "guest_to_neighbours_A": {"Ni": [2.42, 2.42, 2.5, 2.5, 2.5, 2.5, 2.51, 2.51], "Al": [2.85, 2.85, 2.85, 2.85, 2.87, 2.87]}, "guest_Voronoi_volume_A3": 11.7, "largest_move_of_the_host_A": 0.08, "guest_Bader_charge_e": 0.6, "guest_Hirshfeld_moment_muB": 3.54, "segregation_energy_eV": 0.04}}, {"form": "in place of Al, 3.8 Å from the plane", "such_places_per_nm2": 0.96, "r²SCAN+rVV10": {"site_without_the_guest": {"neighbours": "8 Ni at a mean 2.45 Å and 6 Al at a mean 2.88 Å", "Voronoi_volume_A3": 11.5}, "guest_to_neighbours_A": {"Ni": [2.42, 2.42, 2.5, 2.5, 2.5, 2.5, 2.51, 2.51], "Al": [2.85, 2.85, 2.85, 2.85, 2.88, 2.88]}, "guest_Voronoi_volume_A3": 11.7, "largest_move_of_the_host_A": 0.04, "guest_Bader_charge_e": 0.6, "guest_Hirshfeld_moment_muB": 3.54, "segregation_energy_eV": 0.04}}, {"form": "in place of Al, 3.8 Å from the plane", "such_places_per_nm2": 0.96, "r²SCAN+rVV10": {"site_without_the_guest": {"neighbours": "8 Ni at a mean 2.45 Å and 6 Al at a mean 2.88 Å", "Voronoi_volume_A3": 11.5}, "guest_to_neighbours_A": {"Ni": [2.42, 2.42, 2.5, 2.5, 2.5, 2.5, 2.51, 2.51], "Al": [2.85, 2.85, 2.85, 2.85, 2.87, 2.87]}, "guest_Voronoi_volume_A3": 11.7, "largest_move_of_the_host_A": 0.07, "guest_Bader_charge_e": 0.6, "guest_Hirshfeld_moment_muB": 3.54, "segregation_energy_eV": 0.04}}, {"form": "in place of Al, 1.7 Å from the plane (the roomiest site)", "such_places_per_nm2": 1.92, "r²SCAN+rVV10": {"site_without_the_guest": {"neighbours": "6 Ni at a mean 2.51 Å and 4 Al at a mean 2.88 Å", "Voronoi_volume_A3": 16.6}, "guest_to_neighbours_A": {"Ni": [2.55, 2.55, 2.55, 2.55, 2.62, 2.62], "Al": [2.86, 2.86, 2.96, 2.96], "C": [3.45, 3.57, 3.78, 3.85, 3.97, 4.07, 4.18, 4.26]}, "guest_Voronoi_volume_A3": 17.3, "largest_move_of_the_host_A": 0.07, "guest_Bader_charge_e": 0.65, "guest_Hirshfeld_moment_muB": 4.11, "segregation_energy_eV": 0.06}}], "lowest_form": {"segregation_energy_eV": {"r²SCAN+rVV10": 0.04, "rev-vdW-DF2": 0.0, "RPBE+D4": -0.03}, "agreement": "In r²SCAN+rVV10, rev-vdW-DF2 and RPBE+D4 the value is within 0.05 eV of zero."}, "cohesion": {"method": "The cell is parted between its two materials by 13 Å of vacuum, with a dipole correction, and relaxed. The change in the work of separation is the guest's energy on the faces less that in its lowest form at the interface (Rice and Wang's measure), so a positive one strengthens it and a negative one embrittles it. This is ideal brittle parting, with no plasticity, and it matters only as far as the guest gathers there. r²SCAN+rVV10 relaxed 2 of the potential's forms on the faces. The two materials stay joined at the cell's second interface.", "lab_check": "This sort missed its lab check, of the sign of a guest's effect on adhesion. With the guest in the lowest form that counted on either face, r²SCAN (in some cases r²SCAN+rVV10) had the right sign in 12 of 13 cases where it lowers a measured adhesion, and in 6 of 11 where it raises one (3 of 11 before we found values on oxides' faces unsound, and stopped counting them). With the guest kept on the wire's face those were 9 of 13 and 9 of 11. Most of the measurements are loose, and a bare face can be far more reactive than a real one.", "with_the_guest_on_the_face_of_the_wire": {"form": "in place of Al, 2.1 Å beneath the outermost plane of the face of NiAl", "r²SCAN+rVV10": {"site_without_the_guest": {"neighbours": "8 Ni at a mean 2.45 Å and 6 Al at a mean 2.88 Å", "Voronoi_volume_A3": 11.5}, "guest_to_neighbours_A": {"Ni": [2.41, 2.41, 2.5, 2.5, 2.5, 2.5, 2.51, 2.51], "Al": [2.85, 2.85, 2.85, 2.85, 2.88, 2.88]}, "guest_Voronoi_volume_A3": 11.7, "largest_move_of_the_host_A": 0.15, "guest_Bader_charge_e": 0.6, "guest_Hirshfeld_moment_muB": 3.54, "change_in_work_function_eV": -0.01, "segregation_energy_eV": 0.04}, "rev-vdW-DF2": {"guest_Hirshfeld_moment_muB": 3.17}, "RPBE+D4": {"guest_Hirshfeld_moment_muB": 3.14}, "change_in_work_of_separation_eV_per_guest": {"r²SCAN+rVV10": 0.0, "rev-vdW-DF2": 0.0, "RPBE+D4": 0.01}, "at_this_coverage": {"r²SCAN+rVV10": {"J_m2": 0.0, "percent_of_the_clean_work": 0.0}}, "agreement": "In r²SCAN+rVV10, rev-vdW-DF2 and RPBE+D4 the value is within 0.05 eV of zero."}, "with_the_guest_on_the_face_of_the_other_material": "No form there counted, so there's no value, though that parting may be the easier one."}, "structure": {"about": "The lowest form at the interface, relaxed in r²SCAN+rVV10, in Å, from the guest outwards. The interface is normal to z.", "cell": [[8.573, 0.0, 0.0], [0.0, 12.123, 0.0], [-4.121, 0.0, 20.717]], "atoms": "Mn 0.00 0.00 0.00; Ni 1.46 0.00 1.92; Ni -1.46 0.00 1.93; Ni -1.45 -2.04 -0.03; Ni 1.45 2.04 -0.03; Ni -1.45 2.04 -0.03; Ni 1.45 -2.04 -0.03; Ni -1.45 0.00 -2.05; Ni 1.45 0.00 -2.05; Al -2.85 0.00 -0.02; Al 2.85 0.00 -0.02; Al 0.00 2.01 -2.03; Al 0.00 -2.01 -2.03; Al 0.00 2.02 2.05; Al 0.00 -2.02 2.05; Al 0.00 4.04 -0.02; Al 0.00 -4.05 -0.02; Al -2.86 2.02 -2.05; Al -2.86 -2.02 -2.05; Al 2.86 -2.02 -2.05; Al 2.86 2.02 -2.05; Al 0.00 0.00 -4.06; Al 2.86 2.03 2.08; Al -2.86 -2.03 2.08; Al 2.86 -2.03 2.09; Al -2.86 2.03 2.09; Ni -4.28 0.00 1.90; Ni -1.43 4.04 1.90; Ni -1.43 -4.04 1.90; Ni 1.43 -4.04 1.90; Ni 1.43 4.04 1.90; Ni 4.29 -2.02 -0.04; Ni 4.29 2.02 -0.03; Ni -1.43 4.04 -2.03; Ni -1.43 -4.04 -2.03; Ni 1.43 4.04 -2.03; Ni 1.43 -4.04 -2.03; Ni 4.29 0.00 -2.03; Ni -1.43 2.02 -4.08; Ni -1.43 -2.02 -4.08; Ni 1.43 2.02 -4.08; Ni 1.43 -2.02 -4.08; Al -2.86 -4.04 -0.01; Al -2.86 4.05 -0.02; Al 2.86 4.04 -0.02; Al 2.86 -4.05 -0.02; Al -2.86 0.00 -4.07; Al 2.86 0.00 -4.07; C 0.64 -0.39 5.63; C -0.08 0.82 5.63; Al 0.00 -4.04 -4.06; Al 0.00 4.04 -4.06; C -0.08 -1.61 5.63; C -1.51 0.82 5.63; C 2.06 -0.39 5.63; C 0.63 2.03 5.63; C -1.51 -1.61 5.63; C -2.23 -0.39 5.63; Ni -4.28 4.05 1.90; Ni -4.29 -4.05 1.90; Ni -1.43 -6.06 -0.04; Ni 1.43 6.06 -0.04; Ni 4.29 4.05 -2.03; Ni 4.29 -4.05 -2.03; Ni -1.43 0.00 -6.07; Ni 1.43 0.00 -6.07; Ni 4.29 -2.02 -4.08; Ni 4.29 2.02 -4.08; C 0.63 -2.82 5.63; C 2.06 2.03 5.64; C 2.78 0.82 5.64; C -2.23 2.03 5.63; Al 0.00 6.06 -2.05; Al -2.86 -4.04 -4.06; Al -2.86 4.04 -4.06; Al 2.86 -4.04 -4.06; Al 2.86 4.04 -4.06; Al 0.00 6.06 2.08; Al 0.00 2.02 -6.09; Al 0.00 -2.02 -6.10; C 2.78 -1.61 5.63; C -0.08 3.24 5.64; C 2.06 -2.82 5.63; C -1.51 3.24 5.63; C -2.23 -2.82 5.63; C -3.65 -0.39 5.63; C -0.08 -4.03 5.64; Al -2.85 -6.06 -2.05; Al 2.86 6.06 -2.05; C -3.65 2.03 5.63; Al -2.86 -6.06 2.08; Al 2.86 6.06 2.08; Al -2.86 -2.02 -6.10; Al -2.86 2.02 -6.10; Al 2.86 -2.02 -6.10; Al 2.86 2.02 -6.10; C 2.78 3.24 5.64; C -1.51 -4.03 5.63; C -4.37 0.82 5.63; C 0.64 4.46 5.64; C -3.65 -2.82 5.63; C -4.37 -1.61 5.63; Ni 4.29 -6.06 -0.04; Ni -1.43 -4.04 -6.07; Ni -1.43 4.04 -6.07; Ni 1.43 -4.04 -6.07; Ni 1.43 4.04 -6.07; Ni 4.29 0.00 -6.07; Ni -1.43 -6.06 -4.08; Ni 1.43 -6.06 -4.08; C 2.78 -4.03 5.64; C 2.06 4.46 5.64; C -2.23 4.46 5.63; C 0.64 -5.24 5.64; C -4.37 3.24 5.63; C 2.06 -5.24 5.64; C -0.08 5.67 5.63; C -2.23 -5.24 5.63; C -3.65 4.46 5.63; C -1.51 5.67 5.63; Al 0.00 0.00 -8.19; C -4.37 -4.03 5.63; Ni 1.43 2.02 -8.01; Ni -1.42 2.02 -8.01; Ni 1.43 -2.02 -8.01; Ni -1.43 -2.02 -8.01; C 2.78 5.67 5.63; Ni 4.29 4.04 -6.07; Ni 4.29 -4.04 -6.07; Ni 4.29 -6.06 -4.08; C -3.65 -5.24 5.63; Al 0.00 -6.06 -6.10; Al 2.86 0.00 -8.19; C 0.66 -0.40 8.97; C -0.77 -0.40 8.97; Al -2.86 -6.06 -6.10; Al 2.86 -6.06 -6.10; C -4.37 5.67 5.63; C 1.37 0.81 8.98; Al 0.00 -4.04 -8.19; C -1.49 0.81 8.97; Al 0.00 4.04 -8.19; C 1.37 -1.62 8.97; C 0.66 2.02 8.97; C -0.77 2.02 8.97; C -1.49 -1.62 8.97; Ni 4.29 2.02 -8.01; Ni 4.29 -2.02 -8.01; C 0.66 -2.83 8.97; C -0.77 -2.83 8.97; C -2.91 0.81 8.97; Al 2.86 4.04 -8.19; Al 2.86 -4.04 -8.19; C -2.91 -1.62 8.97; C 1.37 3.23 8.98; C -1.49 3.23 8.97; C -3.63 -0.40 8.98; C -3.63 2.02 8.97; C 1.37 -4.04 8.97; C -1.49 -4.04 8.97; C -2.91 3.23 8.97; Al 5.72 0.00 -8.19; C 0.66 4.45 8.97; C -0.77 4.45 8.97; C -3.63 -2.83 8.97; Ni 1.43 6.06 -8.01; Ni -1.43 -6.06 -8.01; C -2.91 -4.04 8.97; C -5.06 -0.40 8.98; C 0.66 -5.25 8.97; C -0.77 -5.25 8.97; C -5.06 2.02 8.98; C -3.63 4.45 8.98; C -5.06 -2.83 8.97; C 1.37 5.66 8.97; C -5.77 0.81 8.98; C -1.49 5.66 8.97; Al 5.72 4.04 -8.19; Al 5.72 -4.04 -8.19; C -5.77 -1.62 8.97; Ni 4.29 -6.06 -8.01; C -2.91 5.66 8.97; C -3.63 -5.25 8.97; C -5.77 3.23 8.98; C -5.06 4.45 8.98; C -5.77 -4.04 8.97; C -5.06 -5.25 8.97; C -5.77 5.66 8.97"}, "run_times": ["r²SCAN+rVV10 stresses of the perfect crystal, for its lattice, in the DFT code (2 atoms): 11 s on 16 vCPUs (AMD EPYC).", "relaxations with the learned potential PET-OMAT, which propose the guest's sites, 3 runs (128 to 188 atoms): 35 to 246 s each on 16 vCPUs (AMD EPYC, Intel Xeon).", "r²SCAN+rVV10 relaxation, 7 runs (128 to 188 atoms): 196 to 1,118 s each on 8 vCPUs (AMD EPYC, AMD EPYC 9755, Intel Xeon).", "r²SCAN+rVV10 single point, with a search for lower electronic states, in the DFT code, 3 runs (128 to 188 atoms): 189 to 492 s each on 16 vCPUs (AMD EPYC).", "rev-vdW-DF2 stresses of the perfect crystal, for its lattice, in the DFT code (2 atoms): 11 s on 16 vCPUs (AMD EPYC).", "rev-vdW-DF2 single point, with a search for lower electronic states, in the DFT code, 2 runs (128 atoms): 89 to 419 s each on 16 vCPUs (AMD EPYC, Intel Xeon).", "RPBE+D4 stresses of the perfect crystal, for its lattice, in the DFT code (2 atoms): 8 s on 16 vCPUs (AMD EPYC).", "RPBE+D4 single point, with a search for lower electronic states, in the DFT code, 2 runs (128 atoms): 98 to 188 s each on 16 vCPUs (AMD EPYC, Intel Xeon).", "r²SCAN+rVV10 relaxation, 13 runs (188 atoms): 301 to 1,231 s each on 16 vCPUs (AMD EPYC, AMD EPYC 9755, Intel Xeon, Intel Xeon 6975P-C).", "r²SCAN+rVV10 single point, with a search for lower electronic states, in the DFT code, 9 runs (188 atoms): 31 to 65 s each on one H100.", "rev-vdW-DF2 single point, with a search for lower electronic states, in the DFT code, 2 runs (188 atoms): 25 to 47 s each on one H100.", "rev-vdW-DF2 single point, with a search for lower electronic states, in the DFT code, 2 runs (188 atoms): 20 to 24 s each on one H200.", "RPBE+D4 single point, with a search for lower electronic states, in the DFT code, 2 runs (188 atoms): 30 to 31 s each on one H100.", "RPBE+D4 single point, with a search for lower electronic states, in the DFT code, 2 runs (188 atoms): 18 to 23 s each on one H200.", "r²SCAN+rVV10 relaxation, 2 runs (188 atoms): 35 to 47 s each on one H100.", "r²SCAN+rVV10 single point, with a search for lower electronic states, in the DFT code (188 atoms): 57 s on one H200."]}